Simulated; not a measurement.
{"formula": "ScFeCoP2", "space_group": "I-4m2", "property": "optical response and colour of a metal", "method": {"name": "r²SCAN", "program": "dft", "known_error": "In our tests on 21 metals, its reflectance near 633 nm missed the measured one by 4 percentage points in the median, but by 19 to 28 in copper, TiN and AuAl₂, and in an earlier test by 38 in VN."}, "notes": ["The spectrum is that of independent particles, without local fields or spin–orbit coupling. The free electrons' damping isn't calculated, but taken as 0.1 eV. The transitions between bands are smeared by 0.1 eV, and their lifetimes, which would smooth peaks and dips, are left out.", "A reflectance is a flat surface's at normal incidence, and the colour is that of its mirror reflection in daylight. They and ε are means over polarisations. The film is free-standing and has that mean ε, and the sunlight is AM1.5G. The sphere is far smaller than the wavelength, and a value for a range is a mean over photon energy.", "The lowest plasmon is taken as the first energy at which ε₁ rises through zero with an ε₂ under 2, or under 5 if that zero is sharp. The strongest peak of energy loss can lie far higher. Over 8 eV ε₁ often grazes zero, so the plasmon can be many eV wide, and another zero could have counted. Its energy hasn't been tested against measurement.", "The remaining notes are on the crystal's structure and ground state.", "r²SCAN puts the magnetic metals Cr, Fe and Co too low in energy beside many of their compounds, so one that has been made can seem unstable, most of all where that element is among its competing phases."], "structure": {"cell": {"a": 3.679, "c": 9.228}, "sites": [["Sc", "2a", 0, 0, 0], ["Fe", "2c", 0, 0.5, 0.25], ["Co", "2d", 0, 0.5, 0.75], ["P", "4e", 0, 0, 0.3776]], "relaxed_in": "r²SCAN", "starting_structure": "a calculated one from the Alexandria database"}, "values": {"unscreened_plasma_energy_of_free_electrons_eV": 3.76, "least_unscreened_plasma_energy_over_polarisations_eV": 3.23, "polarisation_of_plasmon_and_onset": "along c", "lowest_plasmon_eV": 20.17, "interband_onset_eV": null, "reflectance_percent": {"450 nm": 46, "550 nm": 48, "633 nm": 46, "650 nm": 46}, "permittivity_at_633_nm": {"ε1": 3.8, "ε2": 17}, "interband_ε2": {"0.5 eV": 36, "0.75 eV": 36, "1 eV": 35, "1.25 eV": 26, "1.5 eV": 19, "2 eV": 16, "3 eV": 10, "5 eV": 10}, "colour_CIELAB": {"L*": 74, "a*": -3, "b*": 2, "C*": 4}, "sunlight_absorbed_by_an_opaque_piece_percent": 47, "daylight_through_a_10_nm_film_percent": 27, "width_of_hyperbolic_range_eV": 0.0, "absorption_of_a_small_sphere_in_water_um2_per_um3": {"400 to 700 nm": 15, "700 to 1350 nm": 6.4}, "mean_interband_ε2_from_800_to_2500_nm": 31}, "ground_state": {"method": "r²SCAN", "program": "dft", "energy_above_hull_meV_per_atom": 37, "magnetic_order": "none"}, "notes_on_the_results": {"notes": ["The free electrons' plasma energy is 3.76 eV (3.2 across c and 4.6 along c). The plasmon is given for light polarised along c, where the crystal conducts best. That polarisation's ε₁ first rises through zero at 1.71 eV, but with an ε₂ of 9.1 that is too damped to count as a plasmon. The lowest zero that is sharp, or has little loss, is the plasmon at 20.17 eV.", "Up to 8 eV, the mean ε₂ of the transitions between bands has a local peak of 9.7 at 6.7 eV. For light polarised along c, the ε₂ of the transitions between bands is already over 1 at 0.3 eV, the lowest energy that is looked at, so no onset is given. A clear window, in which it stays under 1 just above the plasmon, is looked for only where the plasmon lies under 5 eV.", "At 633 nm, by axis, ε is 3.6 + 20i across c and 4.1 + 9.9i along c. Depending on the polarisation, it reflects 51% across c and 36% along c, a contrast of 14 points by the unrounded values.", "The absorption of a small sphere of it in water has no strong, clear peak between 0.5 and 5 eV, but rises to 43 μm² per μm³ by 5 eV. The sphere's plasmon needs ε₁ near −3.5 and a small ε₂.", "From 0.50 eV to 1.71 eV, ε₁ is negative for one polarisation and positive for another, and that is the widest of several such stretches. But to count as hyperbolic it has to be larger in size than ε₂ in both, and no such range is 0.05 eV wide. Within that stretch it comes nearest at 0.83 eV, where ε is 18 + 37i across c and −22 + 47i along c."]}, "run_times": {"this_property": ["r²SCAN single point with independent-particle optics (5 atoms, 972 k-points, 486-point k-mesh for the optics, 64 bands, k·p interpolation between the k-points): 35 s on 4 vCPUs (AMD EPYC)."]}}